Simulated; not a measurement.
{"formula": "Sr2Au3Ge5", "space_group": "Ibam", "property": "Mössbauer parameters", "of": {"nucleus": "197Au"}, "method": {"name": "r²SCAN", "program": "dft", "known_error": "Those of linear gold(I) were 11 to 38% too small, and those of square-planar gold(III) up to 1.9 mm/s off, most of all where the measured one is near zero."}, "notes": ["Spin–orbit coupling is left out, which can move the gradients at and beside Au. In our tests it moved some heavy elements' by next to nothing, and Bi's in Bi₂Se₃ by over half.", "The line was fitted to shifts from −1.47 to +2.45 mm/s, so one outside that range may be further off."], "caution": "Some of these results are doubtful; see the notes after them.", "values": {"sites": {"Au1": {"isomer_shift_mm_per_s": null, "quadrupole_splitting_mm_per_s": -0.92, "Vzz_1e21_V_per_m2": -8.6, "asymmetry": 0.23, "Vzz_axis": "along a"}, "Au2": {"isomer_shift_mm_per_s": null, "quadrupole_splitting_mm_per_s": -0.66, "Vzz_1e21_V_per_m2": -6.13, "asymmetry": 0.27, "Vzz_axis": "towards a neighbouring Ge"}}}, "structure": {"cell": {"a": 10.604, "b": 12.72, "c": 6.413}, "sites": [["Sr", "8j", 0.2451, 0.3782, 0], ["Au", "4a", 0, 0, 0.25], ["Au", "8j", 0.127, 0.6318, 0], ["Ge", "4b", 0.5, 0, 0.25], ["Ge", "8g", 0, 0.2429, 0.25], ["Ge", "8j", 0.1339, 0.1227, 0]], "relaxed_in": "r²SCAN", "starting_structure": "a calculated one from the Alexandria database"}, "ground_state": {"method": "r²SCAN", "program": "dft", "energy_above_hull_meV_per_atom": 29, "magnetic_order": "none"}, "notes_on_the_results": {"notes": ["The parameters are for atoms at rest. Velocities are for the γ ray of 77.3 keV. The splitting has the sign of eQVzz, for the ground level's tabulated quadrupole moment Q of +547 mb (Stone, IAEA, INDC(NDS)-0833, 2021). A site's number counts its element's sites in the structure's order.", "At Au1 the isomer shift comes out as +2.50 mm/s.", "At Au2 the isomer shift comes out as +3.31 mm/s.", "At Au2, a coarser mesh of k-points changes the quadrupole splitting by 0.03 mm/s.", "By Löwdin's projections in the DFT code, Au1's d orbitals hold 9.61 electrons, and dxy + dx²−y² − (dxz + dyz)/2 − dz² is +0.02, with z along the axis of Vzz; Au2's d orbitals hold 9.55 electrons, and dxy + dx²−y² − (dxz + dyz)/2 − dz² is 0.00, with z along the axis of Vzz. These counts move charge from anions to cations, so they compare only between sites with like neighbours, and to about 0.03 electron. A positive imbalance makes Vzz more positive, but uneven p orbitals, which aren't counted, often outweigh it.", "The isomer shift is against a source in Pt, from the density at the nucleus by a straight line that is fitted to the measured shifts of 12 sites. It misses those by nearly a fifth of their range, so the shift isn't given as a value."]}, "run_times": {"this_property": ["r²SCAN single point with electric field gradients (20 atoms, 540 k-points): 62 s on 16 vCPUs (Intel Xeon).", "r²SCAN single point with electric field gradients on a coarser k-mesh as a check (20 atoms, 256 k-points): 2.9 min on 4 vCPUs (Intel Xeon).", "r²SCAN single point (20 atoms, 256 k-points): 57 s on 16 vCPUs (Intel Xeon).", "Together these used 43 vCPU-minutes."]}}